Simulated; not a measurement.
{"formula": "Sr5NpN5", "space_group": "C2", "property": "refractive index and optical absorption", "method": {"name": "r²SCAN by independent particles, moved to HSE06's gap, without excitons, local fields, phonons or spin–orbit coupling", "program": "dft", "known_error": "We have no test on magnets, and in our tests on 54 other crystals with direct gaps over 1.2 eV, it missed the refractive index measured below the gap by 3% on average."}, "notes": ["In a magnet one shift for all transitions is crude, and those within an ion's own shell, which colour many such crystals, are missing. With Np, spin–orbit coupling could lower the edge by anything from almost nothing to about 1.2 eV, and no value from this spectrum is corrected for that. If p, d or f levels of Np form a band edge, spin–orbit coupling mixes them, which can brighten a weak or forbidden transition, though not one that parity forbids, and can shrink the spread between polarisations. r²SCAN misplaces the f levels of Np, so the transitions from or to them are unreliable.", "Spin–orbit coupling, which is left out, splits a partly filled f shell, and may change the gap and this spectrum markedly.", "The onsets share the error of HSE06's gap. We have no test on such magnets, and in our tests on four magnetic dioxides of actinides HSE06 missed the measured gap by 0.3 eV on average.", "The remaining notes are on the crystal's structure and ground state.", "A partly filled 5f shell has several states in r²SCAN, and a calculation can end in one that is up to 0.1 eV per atom above the lowest, with another gap and another ranking of the magnetic orders.", "The ground state's moments on neptunium are the spins alone, without the orbital moments that spin–orbit coupling brings. The real moments on neptunium, and their order, may be quite different, or they may vanish.", "r²SCAN puts the filled 5f levels of neptunium too high and the empty ones too low, so the real gap may be much wider than r²SCAN's.", "r²SCAN can choose the wrong magnetic order, or give one to a crystal that really has none."], "caution": "Some of these results are doubtful; see the notes after them.", "values": {"refractive_index_at_long_wavelengths": 2.67, "electronic_permittivity": 7.11, "refractive_index_at_589_nm": 2.88, "refractive_index_at_589_nm_by_polarisation": {"at 3° from b": 2.32, "at 11° from c": 3.01, "at 30° from a": 3.23}, "birefringence_at_long_wavelengths": 0.097, "birefringence_at_589_nm": 0.903, "abbe_number": null, "onset_of_direct_absorption_at_1_per_μm_eV": 1.56, "onset_above_band_gap_eV": 0.04, "onset_of_direct_absorption_at_10_per_μm_eV": 1.64, "direct_absorption_at_589_nm_per_μm": 6.1, "efficiency_of_an_ideal_solar_cell_0.5_μm_thick_by_direct_absorption_percent": 30.1}, "structure": {"cell": {"a": 11.64, "b": 5.275, "c": 7.319, "beta": 108.68}, "sites": [["Sr", "2a", 0, 0, 0], ["Sr", "4c", 0.1695, 0.5015, 0.3458], ["Sr", "4c", 0.1756, 0.5037, 0.8125], ["Np", "2b", 0, 0.9873, 0.5], ["N", "2b", 0, 0.5672, 0.5], ["N", "4c", 0.1411, 0.0052, 0.782], ["N", "4c", 0.137, 0.0025, 0.358]], "relaxed_in": "r²SCAN", "starting_structure": "a calculated one from the Alexandria database"}, "ground_state": {"method": "r²SCAN", "program": "dft", "energy_above_hull_meV_per_atom": 40, "magnetic_order": "antiferromagnetic"}, "notes_on_the_results": {"notes": ["Every transition is moved up by 0.38 eV, which makes the least direct gap 1.56 eV, as in HSE06. The band gap in HSE06 is 1.52 eV, and without phonons nothing is absorbed between the two.", "The transition across r²SCAN's least direct gap is weak: its Kane energy 2|p|²/m is 0.37 eV, as a mean over polarisations. No transition at that point up to 3.0 eV higher has a mean Kane energy of 1 eV. But absorption is strong just above that gap, so the transition across the least direct gap doesn't describe the edge.", "Some polarisation reaches 1 per μm at 1.56 eV, and at 1.87 eV all of them do, a spread of 0.31 eV. The first polarisation lies at 8° from b and the last at 21° from c, 84° apart.", "Up to 9 eV, the mean ε₂, smoothed by 0.1 eV, has peaks of 3.0 at 1.7 eV and 6.4 at 4.0 eV.", "Light of 589 nm lies above the direct gap, so the index there is the real part of a complex one, which we haven't tested and which can change fast with the wavelength. The mean index rises by 0.2678 from 656 to 486 nm, for an Abbe number of 7.0, which doesn't count, since the crystal absorbs at or near those wavelengths.", "Sunlight (AM1.5G) offers 28.3 mA/cm² above the band gap of 1.52 eV, of which a film 500 nm thick on a mirror, with no reflection at its front, absorbs 26.8. With only the radiative loss of a perfect absorber with that gap, a film's efficiency would be 30.1%."]}, "run_times": {"this_property": ["HSE06 single point with band energies (22 atoms, 24 k-points, bands at 9 k-points, spin-polarised): 16 min on 32 vCPUs (Intel Xeon).", "PBEsol+U single point, 2 runs (22 atoms, 8 k-points, spin-polarised): 35 to 80 s each on 4 vCPUs (Intel Xeon).", "PBEsol+U search for the lowest filling of the orbitals (22 atoms, 8 k-points, spin-polarised, light settings): 75 s on 4 vCPUs (Intel Xeon).", "HSE06 single point (22 atoms, 24 k-points, spin-polarised): 5.5 min on 32 vCPUs (Intel Xeon).", "r²SCAN single point with independent-particle optics, 2 runs (22 atoms, 96 k-points, spin-polarised): 3.2 min (1 k-point for the optics, 105 empty bands) and 78 min (157 empty bands, k·p interpolation between the k-points) on 16 vCPUs (Intel Xeon).", "Together these used 33 vCPU-hours."]}}